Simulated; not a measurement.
{"formula": "Sr2Ru2O7", "space_group": "Fd-3m", "property": "band gap", "method": {"name": "HSE06, without phonons or spin–orbit coupling", "program": "dft", "known_error": "In our tests HSE06 left no gap in two magnets that are measured to have one of about 1 eV or more."}, "notes": ["The calculation keeps the crystal's symmetry, so it could miss a gap that needs orbitals or charges to order, or atoms to pair.", "Spin–orbit coupling, which is left out, can open a gap in a partly filled 4d or 5d shell.", "The remaining notes are on the crystal's structure and ground state.", "Without a U, r²SCAN can turn an insulating oxide or halide with moments into a metal.", "r²SCAN can give a metal moments that are too large, or that the real one lacks, and can choose the wrong order."], "caution": "The crystal's structure or ground state is in some doubt; see the notes after the results.", "structure": {"origin_choice": 2, "cell": {"a": 10.439}, "sites": [["Sr", "16c", 0, 0, 0], ["Ru", "16d", 0.5, 0.5, 0.5], ["O", "8a", 0.125, 0.125, 0.125], ["O", "48f", 0.4354, 0.125, 0.125]], "relaxed_in": "r²SCAN", "starting_structure": "a calculated one from the Alexandria database"}, "values": {"band_gap_eV": 0.0}, "ground_state": {"method": "r²SCAN", "program": "dft", "energy_above_hull_meV_per_atom": 81, "band_gap_eV": 0.0, "magnetic_order": "ferrimagnetic"}, "notes_on_the_results": {"notes": ["Neither spin has a gap at the Fermi level in HSE06.", "The remaining notes are on the crystal's structure and ground state.", "In its magnetic order, a distortion strains the crystal by up to 0.3% and shifts atoms by up to 0.03 Å, which is averaged out in the structure that is given.", "The ground state leaves out spin–orbit coupling, which is strong on Ru, and can change or remove the moments, and with them the order and any gap."]}, "run_times": {"this_property": ["HSE06 single point with band energies (22 atoms, 4×4×4 k-mesh, bands at 5 k-points, spin-polarised): 5.3 min on 16 vCPUs (AMD EPYC).", "HSE06 single point with band energies (22 atoms, 4×4×4 k-mesh, bands at 5 k-points, spin-polarised): 4.2 min on 32 vCPUs (AMD EPYC).", "PBEsol+U single point, 2 runs (22 atoms, 2×2×2 k-mesh, spin-polarised): 12 to 13 s each on 4 vCPUs (AMD EPYC).", "PBEsol+U search for the lowest filling of the orbitals (22 atoms, 2×2×2 k-mesh, spin-polarised, light settings): 1.9 min on 4 vCPUs (AMD EPYC).", "PBEsol+U single point, 4 runs (22 atoms, 2×2×2 k-mesh, spin-polarised): 11 to 17 s each on 4 vCPUs (AMD EPYC), summing to 55 s.", "Together these used 3.8 vCPU-hours."]}}